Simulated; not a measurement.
{"formula": "Nb2NiIr5", "space_group": "Amm2", "property": "relaxed structure and formation energy", "method": {"name": "r²SCAN", "program": "dft", "known_error": "On alloys and other crystals with few anions or none in our tests, it missed measured formation enthalpies by 0.05 eV per atom and volumes by 1.5% on average. Its competing phases and elements may have used any of our builds. Put on one zero, their energies agreed within 0.13 meV per atom in nine of ten, but about one magnetic run in fifty ended in another state."}, "notes": ["A learned potential took the relaxation's first steps, and DFT finished it. No distortion of lower symmetry was looked for, except any that an order of spins or orbitals brings, so the crystal may be unstable against one.", "The values with spin–orbit coupling rest on a further run, with no atom moved. All the others leave it out.", "The hull is built from a list of measured and predicted phases of these elements, in the same method. Most of those were relaxed by a learned potential and then loosely by DFT, which in a few left the potential's cell as it was.", "In our tests the cohesive energies of 22 transition metals missed by 0.4 eV per atom on average, and a compound carries its elements' errors in proportion.", "The states at the Fermi level are averaged over about 0.1 eV.", "A label such as Nb1 counts that element's sites, in the structure's order.", "The formation energy is relative to bcc Nb, ferromagnetic fcc Ni and fcc Ir.", "Our list of phases has no other structure of this formula, so none was compared."], "values": {"formation_energy_eV_per_atom": -0.599, "energy_above_hull_meV_per_atom": 25, "cohesive_energy_eV_per_atom": 7.24, "band_gap_eV": 0.0, "states_at_fermi_level_per_eV_per_atom": 0.51, "unenhanced_sommerfeld_coefficient_mJ_per_K2_per_mol_of_atoms": 1.21, "density_g_per_cm3": 17.3, "volume_Å3_per_atom": 14.46, "magnetic_order": "none", "formation_energy_with_spin_orbit_eV_per_atom": -0.594, "band_gap_with_spin_orbit_eV": 0.0, "states_at_fermi_level_with_spin_orbit_per_eV_per_atom": 0.52, "dimensions_of_bonding": 3, "is_polar": true, "nearest_neighbours_Å": {"Ir–Ir": 2.66, "Ni–Ir": 2.68, "Nb–Ir": 2.7}, "neighbours": {"Nb1": "10 Ir at 2.73 to 2.76 Å and 2 Ni at 2.76 Å [anticuboctahedron]", "Nb2": "10 Ir at 2.70 to 2.79 Å and 2 Ni at 2.72 Å [anticuboctahedron]", "Ni": "8 Ir (4 at 2.68, 2 at 2.71 and 2 at 2.79 Å) and 4 Nb (2 at 2.72 and 2 at 2.76 Å) [anticuboctahedron]", "Ir1": "8 Ir (6 at 2.70 and 2 at 2.79 Å) and 4 Nb (2 at 2.75 and 2 at 2.76 Å) [anticuboctahedron]", "Ir2": "6 Ir at 2.70 to 2.82 Å, 2 Ni at 2.71 and 2.79 Å and 4 Nb (1 at 2.73, 2 at 2.74 and 1 at 2.76 Å) [anticuboctahedron]", "Ir3": "6 Ir at 2.66 to 2.87 Å, 2 Ni at 2.68 Å and 4 Nb (1 at 2.70, 2 at 2.74 and 1 at 2.79 Å) [anticuboctahedron]"}, "shortest_distances_of_other_pairs_Å": {"Nb–Nb": 3.85}, "lowest_mixture_of_other_formulas": [{"formula": "NbIr3", "space_group": "P6_3/mmc", "share_of_atoms": 0.75, "formation_energy_eV_per_atom": -0.687, "structure_is_by_analogy": true}, {"formula": "NbNi2Ir", "space_group": "Cmcm", "share_of_atoms": 0.25, "formation_energy_eV_per_atom": -0.436, "structure_is_from": "OQMD"}], "energy_above_that_mixture_meV_per_atom": 25}, "structure": {"cell": {"a": 4.409, "b": 5.527, "c": 9.497}, "sites": [["Nb", "2a", 0, 0, 0], ["Nb", "2b", 0.5, 0, 0.3322], ["Ni", "2a", 0, 0, 0.5001], ["Ir", "2b", 0.5, 0, 0.8274], ["Ir", "4d", 0, 0.2452, 0.7469], ["Ir", "4e", 0.5, 0.2406, 0.5797]], "relaxed_in": "r²SCAN", "before_relaxation": {"source": "a calculated one from the Open Quantum Materials Database", "space_group": "Amm2", "cell": {"a": 4.44, "b": 5.565, "c": 9.577}, "sites": [["Nb", "2a", 0, 0, 0], ["Nb", "2b", 0.5, 0, 0.3332], ["Ni", "2a", 0, 0, 0.5007], ["Ir", "2b", 0.5, 0, 0.8272], ["Ir", "4d", 0, 0.2456, 0.7474], ["Ir", "4e", 0.5, 0.2412, 0.5802]]}}, "notes_on_the_results": {"notes": ["The NbIr₃ in the mixture lies 9 meV per atom below a measured form, which is in space group Pm-3m (COD 1538111).", "No lower state came from starting with parallel or opposed spins."]}, "run_times": {"relaxation_and_ground_state": ["The learned potential PET-OMat, first guess at the structure, which DFT may not use (8 atoms): 8 s on 4 vCPUs (AMD EPYC).", "r²SCAN single point, 9 runs: from 14 s (8 atoms, 256 k-points, light settings) to 64 s (16 atoms, 128 k-points, spin-polarised, light settings) on 4 vCPUs (AMD EPYC), summing to 4.9 min.", "r²SCAN single point, 3 runs (16 atoms, spin-polarised, light settings): from 18 s (180 k-points) to 26 s (128 k-points) on 16 vCPUs (AMD EPYC), summing to 68 s.", "r²SCAN relaxation (8 atoms, 336 k-points, 6 steps): 17 s on 16 vCPUs (AMD EPYC).", "r²SCAN single point with band energies (8 atoms, 360 k-points, bands at 317 k-points): 14 s on 16 vCPUs (AMD EPYC).", "r²SCAN single point with density of states (8 atoms, 189 k-points, 1,512-point k-mesh for the density of states): 16 s on 16 vCPUs (AMD EPYC).", "r²SCAN+SOC single point with density of states (8 atoms, 189 k-points, 1,512-point k-mesh for the density of states): 37 s on 16 vCPUs (AMD EPYC).", "Together these used 61 vCPU-minutes."]}}